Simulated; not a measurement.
{"formula": "Sc6AlBi2", "space_group": "P-62m", "property": "optical response and colour of a metal", "method": {"name": "r²SCAN", "program": "dft", "known_error": "In our tests on 21 metals, its reflectance near 633 nm missed the measured one by 4 percentage points in the median, but by 19 to 28 in copper, TiN and AuAl₂, and in an earlier test by 38 in VN."}, "notes": ["The spectrum is that of independent particles, without local fields or spin–orbit coupling. The free electrons' damping isn't calculated, but taken as 0.1 eV. The transitions between bands are smeared by 0.1 eV, and their lifetimes, which would smooth peaks and dips, are left out.", "A reflectance is a flat surface's at normal incidence, and the colour is that of its mirror reflection in daylight. They and ε are means over polarisations. The film is free-standing and has that mean ε, and the sunlight is AM1.5G. The sphere is far smaller than the wavelength, and a value for a range is a mean over photon energy. The dip is the lowest clear local minimum from 390 to 750 nm, and its place is only rough.", "These are the figures of the magnetic order that is given, and can change much with that order. The plasma energy and colour can be far off if the moments are false.", "The lowest plasmon is taken as the first energy at which ε₁ rises through zero with an ε₂ under 2, or under 5 if that zero is sharp. The strongest peak of energy loss can lie far higher. Over 8 eV ε₁ often grazes zero, so the plasmon can be many eV wide, and another zero could have counted. Its energy hasn't been tested against measurement.", "The remaining notes are on the crystal's structure and ground state.", "r²SCAN can give a metal moments that are too large, or that the real one lacks, and can choose the wrong order."], "structure": {"cell": {"a": 7.686, "c": 4.253}, "sites": [["Sc", "3f", 0.3996, 0, 0], ["Sc", "3g", 0.7621, 0, 0.5], ["Al", "1a", 0, 0, 0], ["Bi", "2d", "1/3", "2/3", 0.5]], "relaxed_in": "r²SCAN", "starting_structure": "a calculated one from the Alexandria database"}, "values": {"unscreened_plasma_energy_of_free_electrons_eV": 1.61, "least_unscreened_plasma_energy_over_polarisations_eV": 1.39, "polarisation_of_plasmon_and_onset": "along c", "lowest_plasmon_eV": 13.67, "interband_onset_eV": null, "reflectance_percent": {"450 nm": 40, "550 nm": 40, "633 nm": 49, "650 nm": 50}, "permittivity_at_633_nm": {"ε1": 1.1, "ε2": 17}, "dip_in_reflectance": {"wavelength_nm": 500, "reflectance_percent": 37}, "interband_ε2": {"0.5 eV": 18, "0.75 eV": 23, "1 eV": 22, "1.25 eV": 15, "1.5 eV": 21, "2 eV": 16, "3 eV": 12, "5 eV": 8.1}, "colour_CIELAB": {"L*": 71, "a*": 7, "b*": 3, "C*": 8}, "sunlight_absorbed_by_an_opaque_piece_percent": 54, "daylight_through_a_10_nm_film_percent": 36, "width_of_hyperbolic_range_eV": 0.0, "absorption_of_a_small_sphere_in_water_um2_per_um3": {"400 to 700 nm": 16, "700 to 1350 nm": 4.7}, "mean_interband_ε2_from_800_to_2500_nm": 20}, "ground_state": {"method": "r²SCAN", "program": "dft", "energy_above_hull_meV_per_atom": 16, "magnetic_order": "ferromagnetic"}, "notes_on_the_results": {"notes": ["The free electrons' plasma energy is 1.61 eV (1.4 across c and 2.0 along c). The plasmon is given for light polarised along c, where the crystal conducts best. That polarisation's ε₁ first rises through zero at 0.34 eV, but with an ε₂ of 17 that is too damped to count as a plasmon. The lowest zero that is sharp, or has little loss, is the plasmon at 13.67 eV.", "Up to 8 eV, the mean ε₂ of the transitions between bands has local peaks of 24 at 0.8 eV and 23 at 1.6 eV. For light polarised along c, the ε₂ of the transitions between bands is already over 1 at 0.3 eV, the lowest energy that is looked at, so no onset is given. A clear window, in which it stays under 1 just above the plasmon, is looked for only where the plasmon lies under 5 eV.", "At 633 nm, depending on the polarisation, it reflects 51% across c and 47% along c, a contrast of 4 points.", "The absorption of a small sphere of it in water has no strong, clear peak between 0.5 and 5 eV, but rises to 55 μm² per μm³ by 5 eV. The sphere's plasmon needs ε₁ near −3.5 and a small ε₂.", "From 4.17 eV to 4.63 eV, ε₁ is negative for one polarisation and positive for another, and that is the widest of several such stretches. But to count as hyperbolic it has to be larger in size than ε₂ in both, and no such range is 0.05 eV wide. Within that stretch it comes nearest at 4.28 eV, where ε is 0.80 + 8.9i across c and −0.85 + 9.3i along c."]}, "run_times": {"this_property": ["r²SCAN single point with independent-particle optics (9 atoms, 576 k-points, 144 bands, k·p interpolation between the k-points, spin-polarised): 5.1 min on 4 vCPUs (AMD EPYC)."]}}